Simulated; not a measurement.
{"formula": "Ir5Zn2GaB2", "space_group": "P4/mbm", "property": "relaxed structure and formation energy", "method": {"name": "r²SCAN", "program": "our DFT code", "known_error": "On alloys and other crystals with few anions or none in our tests, it missed measured formation enthalpies by 0.05 eV per atom and volumes by 1.5% on average. Its competing phases and elements may have used any of our builds. Put on one zero, their energies agreed within 0.13 meV per atom in nine of ten, but about one magnetic run in fifty ended in another state."}, "notes": ["A learned potential took the relaxation's first steps, and DFT finished it. No distortion of lower symmetry was looked for, except any that an order of spins or orbitals brings, so the crystal may be unstable against one.", "The values with spin–orbit coupling rest on a further run, with no atom moved. All the others leave it out. In our tests on six compounds, our DFT code and VASP differed by 0.01 eV per atom on average in the coupling's effect on the formation energy.", "The hull is built from a list of measured and predicted phases of these elements, in the same method. Most of those were relaxed by a learned potential and then loosely by DFT, which in a few left the potential's cell as it was.", "In our tests the cohesive energies of 22 transition metals missed by 0.4 eV per atom on average, and a compound carries its elements' errors in proportion.", "The states at the Fermi level are averaged over about 0.1 eV.", "A label such as Ir1 counts that element's sites, in the structure's order.", "Our list of phases has no other structure of this formula, so none was compared."], "values": {"formation_energy_eV_per_atom": -0.326, "energy_above_hull_meV_per_atom": 22, "cohesive_energy_eV_per_atom": 5.7, "band_gap_eV": 0.0, "states_at_fermi_level_per_eV_per_atom": 0.22, "unenhanced_sommerfeld_coefficient_mJ_per_K2_per_mol_of_atoms": 0.52, "density_g_per_cm3": 15.52, "volume_Å3_per_atom": 12.66, "magnetic_order": "none", "formation_energy_with_spin_orbit_eV_per_atom": -0.303, "band_gap_with_spin_orbit_eV": 0.0, "states_at_fermi_level_with_spin_orbit_per_eV_per_atom": 0.22, "dimensions_of_bonding": 3, "is_polar": false, "nearest_neighbours_Å": {"Ir–B": 2.14, "Ir–Ga": 2.56, "Zn–B": 2.61}, "neighbours": {"Ir1": "4 B at 2.22 Å, 4 Zn at 2.74 Å and 6 Ir (4 at 2.80 and 2 at 2.89 Å)", "Ir2": "2 B at 2.14 Å (85° apart), 2 Ga at 2.56 Å, 4 Zn (2 at 2.75 and 2 at 2.97 Å) and 6 Ir (2 at 2.80, 2 at 2.89 and 2 at 2.98 Å)", "Zn": "3 B (1 at 2.61 and 2 at 2.87 Å), 10 Ir (2 at 2.74, 4 at 2.75 and 4 at 2.97 Å) and 2 Zn at 2.89 Å", "Ga": "8 Ir at 2.56 Å and 2 Ga at 2.89 Å", "B": "6 Ir (4 at 2.14 and 2 at 2.22 Å) and 3 Zn (1 at 2.61 and 2 at 2.87 Å)"}, "shortest_distances_of_other_pairs_Å": {"Zn–Ga": 3.45}, "lowest_mixture_of_other_formulas": [{"formula": "Ir9Zn3B5", "space_group": "P-62m", "share_of_atoms": 0.486, "formation_energy_eV_per_atom": -0.297, "structure_is_from": "our own calculations"}, {"formula": "Ir2ZnGa", "space_group": "Fm-3m", "share_of_atoms": 0.314, "formation_energy_eV_per_atom": -0.406, "structure_is_from": "the Materials Project"}, {"formula": "Ir2ZnB2", "space_group": "I4/mmm", "share_of_atoms": 0.143, "formation_energy_eV_per_atom": -0.353, "structure_is_from": "the Materials Project"}, {"formula": "Ir4ZnGa3", "space_group": "P4/mmm", "share_of_atoms": 0.057, "formation_energy_eV_per_atom": -0.448, "structure_is_from": "Alexandria"}], "energy_above_that_mixture_meV_per_atom": 22}, "structure": {"cell": {"a": 9.364, "c": 2.888}, "sites": [["Ir", "2c", 0, 0.5, 0.5], ["Ir", "8j", 0.0772, 0.2115, 0.5], ["Zn", "4g", 0.1757, 0.6757, 0], ["Ga", "2a", 0, 0, 0], ["B", "4g", 0.3731, 0.8731, 0]], "relaxed_in": "r²SCAN", "before_relaxation": {"source": "a calculated one from the Alexandria database", "space_group": "P4/mbm", "cell": {"a": 9.469, "c": 2.906}, "sites": [["Ir", "2c", 0, 0.5, 0.5], ["Ir", "8j", 0.0737, 0.2135, 0.5], ["Zn", "4g", 0.1764, 0.6764, 0], ["Ga", "2a", 0, 0, 0], ["B", "4g", 0.3726, 0.8726, 0]]}}, "notes_on_the_results": {"notes": ["The formation energy is relative to fcc Ir, hcp Zn, α-Ga and α-rhombohedral B.", "No lower state came from starting with parallel spins.", "Its electrons could fill whole bands, but these overlap the next by at least 1.93 eV."]}, "run_times": {"relaxation_and_ground_state": ["The learned potential PET-MAD, first guess at the structure, which DFT may not use (20 atoms): 16 s on 4 vCPUs (Intel Xeon).", "Our DFT code, r²SCAN single point, 4 runs (20 atoms): from 16 s (32 k-points, spin-polarised) to 35 s (126 k-points, spin-polarised, light settings) on 4 vCPUs (Intel Xeon), summing to 97 s.", "Our DFT code, r²SCAN single point (20 atoms, 352 k-points): 19 s on 16 vCPUs (Intel Xeon).", "Our DFT code, r²SCAN relaxation, 2 runs (20 atoms): 18 s (144 k-points, 5 steps) and 30 s (352 k-points, 4 steps) on 16 vCPUs (Intel Xeon).", "Our DFT code, r²SCAN single point with band energies (20 atoms, 162 k-points, bands at 120 k-points): 19 s on 16 vCPUs (Intel Xeon).", "Our DFT code, r²SCAN single point with density of states (20 atoms, 90 k-points, 720-point k-mesh for the density of states): 32 s on 16 vCPUs (Intel Xeon).", "Our DFT code, r²SCAN+SOC single point with density of states (20 atoms, 90 k-points, 720-point k-mesh for the density of states): 56 s on 16 vCPUs (Intel Xeon).", "Together these used 54 vCPU-minutes."]}}